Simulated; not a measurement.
{"material": "amorphous B₇₆N₂₄ at 2.393 g/cm³", "nominal_atomic_percent": {"B": 76.0, "N": 24.0}, "how_its_cells_were_made": "Learned potentials (NEPs) cooled 6 melts of about 100 atoms (starting temperature 3200 to 3600 K) at 7 to 29 K/ps, at the stated density. Of several coolings of each, the amorphous one of lowest energy was annealed by the learned potential PET-MAD. The amorphous ones were 5 from NEP89. VASP, in r²SCAN+rVV10 without spin, then relaxed each glass's atoms at 0 K. Springs hindered gas molecules from forming while it was hot. The density is an input. So fast a quench leaves far more dangling bonds than a real film has, and the composition may really crystallise or unmix.", "remarks": ["Some of these results are doubtful; see the notes after them."], "cell": "Number 3 of 4. One cell's values scatter about the glass's.", "atoms_in_the_cell": {"B": 76, "N": 24}, "structure": {"method": "A learned potential's quench, last relaxed in r²SCAN+rVV10 by our DFT code.", "cubic_cell_side_angstrom": 9.296, "positions_angstrom": {"B": [[1.84, 2.58, 5.77], [7.4, 3.11, 4.09], [8.22, 6.58, 6.18], [5.91, 7.22, 6.64], [6.75, 4.44, 0.04], [5.25, 1.97, 0.57], [3.86, 3.19, 1.14], [8.4, 0.81, 5.43], [1.99, 7.84, 3.82], [7.1, 2.03, 5.48], [8.87, 0.47, 6.96], [5.39, 0.31, 1.19], [3.3, 9.12, 6.4], [3.16, 5.3, 2.8], [3.88, 4.22, 7.33], [6.87, 2.96, 7.04], [5.83, 8.22, 5.08], [7.69, 4.37, 7.19], [3.96, 2.65, 2.81], [1.72, 4.68, 1.75], [4.35, 2.98, 8.73], [0.15, 4.54, 9.05], [4.8, 7.4, 3.85], [1.14, 3.01, 8.1], [9.05, 1.87, 0.72], [2.35, 2.64, 3.56], [7.8, 6.67, 8.53], [1.84, 4.43, 3.57], [4.5, 7.95, 2.13], [3.23, 6.94, 3.09], [4.55, 5.74, 8.27], [0.97, 6.8, 0.35], [6.19, 2.8, 8.69], [0.48, 0.91, 4.23], [4.61, 4.27, 2.48], [9.08, 9.08, 2.03], [6.82, 0.34, 4.74], [1.78, 9.17, 0.98], [3.6, 4.87, 1.17], [9.12, 8.96, 8.72], [6.53, 6.19, 1.38], [1.15, 6.7, 4.78], [1.09, 3.25, 2.53], [2.04, 0.57, 7.25], [8.68, 2.97, 2.85], [5.25, 1.49, 2.45], [3.55, 3.95, 4.0], [8.81, 2.38, 4.76], [6.77, 1.25, 7.73], [2.75, 0.23, 4.83], [6.36, 1.75, 3.86], [2.3, 5.28, 7.46], [6.68, 8.43, 1.1], [4.28, 1.13, 7.04], [7.52, 6.36, 3.27], [0.86, 7.56, 7.23], [6.15, 6.59, 4.45], [8.32, 7.86, 3.2], [8.82, 8.58, 4.78], [7.09, 1.04, 2.54], [5.54, 4.21, 7.99], [3.54, 8.53, 3.58], [2.43, 2.27, 1.88], [5.04, 8.97, 6.36], [7.18, 5.18, 4.63], [0.2, 4.53, 5.4], [3.4, 7.47, 6.95], [3.42, 2.55, 7.22], [6.33, 4.52, 1.8], [5.86, 6.86, 2.76], [3.91, 0.34, 2.19], [0.59, 8.7, 3.41], [3.39, 3.63, 5.78], [3.38, 7.15, 1.0], [7.51, 4.5, 3.11], [6.74, 2.96, 1.02]], "N": [[1.07, 5.3, 4.57], [8.19, 5.13, 5.91], [7.61, 8.91, 2.2], [0.85, 5.44, 0.81], [7.24, 7.03, 7.13], [0.09, 7.36, 5.73], [2.65, 0.81, 1.54], [1.94, 1.49, 4.61], [8.0, 5.03, 8.57], [2.05, 7.75, 0.72], [0.32, 0.34, 0.74], [1.23, 4.44, 7.87], [4.67, 6.84, 7.29], [1.95, 2.03, 7.35], [8.0, 0.49, 8.05], [5.54, 0.59, 7.32], [6.97, 7.14, 0.42], [7.89, 2.11, 1.66], [3.88, 5.96, 0.26], [0.47, 3.16, 5.57], [0.21, 2.91, 9.16], [0.85, 9.09, 7.48], [9.24, 7.35, 8.62], [2.17, 6.74, 7.2]]}}, "density": {"method": "It's an input.", "g_per_cm3": 2.39}, "pressure": {"method": "The static pressure at that density, in r²SCAN+rVV10 by our DFT code.", "known_error": "It was within 1.5 GPa of VASP's in 19 films. It depends on the quench, and isn't a prediction of a deposited film's stress.", "gpa": -6.4}, "thermal_conductivity": {"method": "Calculated by the harmonic theory of Allen and Feldman, in r²SCAN+rVV10 without spin, by our plane-wave PAW DFT code. That relaxed the cell's atoms again at its volume, to 0.003 eV/Å, and found its force constants by perturbation theory, at 500 eV and the k-point (¼, ¼, ¼). They were interpolated to 4×4×4 wavevectors, with the long-ranged forces of the Born charges. A mode's diffusivity sums its couplings to the others by the heat flux, and we gave that sum's delta function a Gaussian's standard deviation of 2.1 meV, which is four spacings of the lower half of the modes. The modes have Bose–Einstein statistics, and the structure is frozen at every temperature. Anharmonicity, the long free paths of sound waves, any electrons' heat and a film's interfaces are left out.", "known_error": "It failed its check, and can read far too low. For 17 films of silicon nitride, silicon and carbon at room temperature, it gave a median 0.7 of the measured value, and 0.4 to 1.0 for eight in ten. It told them apart no better than one constant does. Hydrogenated silicon came out at a third of the measured value, and a bulk diamond-like carbon at under a tenth. Three carbon films read 0.8 to 1.5 at room temperature, and 0.4 to 0.9 at 100 K.", "cautions": ["Some of these results are doubtful; see the notes after them."], "at_300_k_w_per_m_k": 1.7, "along_x_y_and_z_at_300_k_w_per_m_k": [1.68, 1.94, 1.46], "by_temperature_w_per_m_k": {"100 K": 0.471, "150 K": 0.845, "200 K": 1.19, "250 K": 1.47, "300 K": 1.7, "400 K": 2.01, "500 K": 2.2, "600 K": 2.32}, "notes_on_the_results": {"cautions": ["In this cell, halving or doubling the Gaussian changes the value at 300 K by 10%.", "In this cell, halving or doubling the Gaussian changes the value at 100 K by 30%."]}}, "dielectric_response": {"method": "Perturbation theory in r²SCAN+rVV10 by our DFT code, on a shifted 2×2×2 mesh, with the ions' part from the harmonic modes at Γ. One soft mode can dominate that part in a cell.", "known_error": "These weren't checked against measurements, and defect levels in a quenched cell's gap can inflate them. In 16 cells the electronic constant was a median 7% above that of a method in VASP, and the static one 11%.", "electronic_dielectric_constant": 12.9, "static_dielectric_constant": 18.0, "mean_born_charges_e": {"B": 0.81, "N": -2.56}}, "notes_on_the_results": {"remarks": ["1 of the 6 melts ended with crystallites or stacked layers, and is left out.", "One melt gave no relaxation. The relaxation stalled."]}, "run_times": ["r²SCAN+rVV10 relaxation, perturbation theory with a field and Allen–Feldman sums in our DFT code (100 atoms): 314 s on 16 vCPUs (AMD EPYC)."]}